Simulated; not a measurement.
{"formula": "YCo3Al2", "space_group": "P6/mmm", "property": "relaxed structure and formation energy", "method": {"name": "r²SCAN", "program": "dft", "known_error": "On magnetic metals in our tests, it missed measured formation enthalpies by 0.08 eV per atom and volumes by 2% on average. Its competing phases and elements may have used any of our builds. Put on one zero, their energies agreed within 0.13 meV per atom in nine of ten, but about one magnetic run in fifty ended in another state."}, "notes": ["The hull is built from a list of measured and predicted phases of these elements, in the same method. Most of those were relaxed by a learned potential and then loosely by DFT, which in a few left the potential's cell as it was.", "In our tests the cohesive energies of 22 transition metals missed by 0.4 eV per atom on average, and a compound carries its elements' errors in proportion.", "The states at the Fermi level are averaged over about 0.1 eV.", "The formation energy is relative to hcp Y (ferromagnetic in r²SCAN, unlike the real metal; the moments lower that metal by about 40 meV per Y atom), ferromagnetic fcc Co (lower in r²SCAN than its usual form) and fcc Al.", "r²SCAN puts the magnetic metals Cr, Fe and Co too low in energy beside many of their compounds, so one that has been made can seem unstable, most of all where that element is among its competing phases. In our tests, the formation energies of CoSb, Co₂P, Zr₂Co, HfCo₂, FeGe, FeSi and Cr₃Si lay about 0.1 to 0.2 eV per atom above measured ones, but those of Pt's alloys with Cr or Fe (CrPt₃, FePt, FePt₃ and Fe₃Pt) lay about as far below.", "r²SCAN can give a metal moments that are too large, or that the real one lacks, and can choose the wrong order."], "caution": "Some of these results are doubtful; see the notes after them.", "structure": {"cell": {"a": 5.186, "c": 3.799}, "sites": [["Y", "1a", 0, 0, 0], ["Co", "3g", 0.5, 0, 0.5], ["Al", "2c", "1/3", "2/3", 0]], "relaxed_in": "r²SCAN", "before_relaxation": {"source": "a guess, made by putting other elements into a known structure and scaling its cell", "space_group": "P6/mmm", "cell": {"a": 5.52, "c": 3.317}, "sites": [["Y", "1a", 0, 0, 0], ["Co", "3g", 0.5, 0, 0.5], ["Al", "2c", "1/3", "2/3", 0]]}}, "values": {"formation_energy_eV_per_atom": -0.31, "energy_above_hull_meV_per_atom": 89, "cohesive_energy_eV_per_atom": 4.56, "band_gap_eV": 0.0, "states_at_fermi_level_per_eV_per_atom": 0.67, "unenhanced_sommerfeld_coefficient_mJ_per_K2_per_mol_of_atoms": 1.59, "density_g_per_cm3": 6.0, "volume_Å3_per_atom": 14.75, "magnetic_order": "antiferromagnetic", "kind_of_order_is_decided_in_this_method": true, "net_moment_μB_per_formula_unit": 0.0, "dimensions_of_bonding": 3, "is_polar": false, "nearest_neighbours_Å": {"Co–Al": 2.42, "Y–Al": 2.99}, "neighbours": {"Y": "6 Al at 2.99 Å, 12 Co at 3.21 Å and 2 Y at 3.80 Å", "Co": "4 Al at 2.42 Å, 4 Co at 2.59 Å and 4 Y at 3.21 Å [icosahedron]", "Al": "6 Co at 2.42 Å, 3 Y at 2.99 Å and 3 Al at 2.99 Å"}, "lowest_mixture_of_other_formulas": [{"formula": "CoAl", "space_group": "Pm-3m", "share_of_atoms": 0.469, "formation_energy_eV_per_atom": -0.537, "structure_is_from": "the Materials Project"}, {"formula": "Y7Co6Al7", "space_group": "P4/mbm", "share_of_atoms": 0.282, "formation_energy_eV_per_atom": -0.397, "structure_is_by_analogy": true}, {"formula": "Y3Co8", "space_group": "Im-3m", "share_of_atoms": 0.249, "formation_energy_eV_per_atom": -0.14, "structure_is_by_analogy": true}], "energy_above_that_mixture_meV_per_atom": 89}, "notes_on_the_results": {"notes": ["DFT reaches this structure both by itself and after a learned potential has taken the relaxation's first steps. No distortion of lower symmetry was looked for, except any that an order of spins or orbitals brings, so the crystal may be unstable against one.", "The crystal's relaxation moved far from the starting structure.", "Another structure of this formula, one built by analogy with a form of YCo₃Ga₂, in space group P6/mmm too but with its atoms arranged differently, lies 39 meV per atom below the crystal. That structure has a formation energy of −0.349 eV per atom and 14.9 Å³ per atom, and is listed with 18 atoms in its primitive cell. On its own mesh of k-points, that structure's gap is zero in r²SCAN."]}, "run_times": {"relaxation_and_ground_state": ["The learned potential PET-OMat, first guess at the structure, which DFT may not use (6 atoms): 8 s on 4 vCPUs (AMD EPYC).", "r²SCAN single point, 13 runs: from 6 s (6 atoms, 112 k-points, spin-polarised) to 31 s (6 atoms, 704 k-points, spin-polarised, light settings) on 4 vCPUs (AMD EPYC), summing to 3.3 min.", "r²SCAN single point, 7 runs (12 atoms, spin-polarised): from 9 s (288 k-points, light settings) to 36 s (384 k-points, light settings) on 16 vCPUs (AMD EPYC), summing to 2.3 min.", "r²SCAN relaxation, 3 runs (6 atoms, spin-polarised): from 10 s (189 k-points, 3 steps) to 23 s (200 k-points, 10 steps) on 4 vCPUs (AMD EPYC), summing to 51 s.", "r²SCAN relaxation, 5 runs (spin-polarised): from 12 s (6 atoms, 1,300 k-points, 4 steps) to 32 s (12 atoms, 700 k-points, 7 steps) on 16 vCPUs (AMD EPYC), summing to 1.7 min.", "r²SCAN single point (12 atoms, 288 k-points, spin-polarised, light settings): 90 s on 16 vCPUs (AMD EPYC).", "r²SCAN single point with band energies (12 atoms, 700 k-points, bands at 129 k-points, spin-polarised): 22 s on 16 vCPUs (AMD EPYC).", "Together these used 1.8 vCPU-hours."]}}